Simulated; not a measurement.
{"formula": "SrCaMn2O6", "space_group": "Pmc2_1", "property": "surface energy and band edges", "of": {"face": "(1 1 0)", "termination": "O, with half a plane of Mn at 0.82 Å and O at 1.75 Å beneath it as cut"}, "method": {"name": "r²SCAN+U (U = 1.7 eV on Mn) on a slab, with HSE06 for the band edges that are marked so", "program": "dft", "known_error": "Magnets with a gap are untested, and on ten faces of other crystals ionisation energies were on average 0.8 eV too low in r²SCAN and 0.4 eV off in HSE06, and up to 1.7 and 1.1 too low. No slab in those tests had a U."}, "notes": ["The slab was started in the crystal's magnetic order, and no other was tried at the face.", "The band edges are the crystal's own, and leave out the face's states in the gap.", "The moments are sizes, for each element's outermost atoms, however deep those lie. Each is within a sphere whose radius is about 0.4 of its atom's shortest bond, so a change in that bond at the face changes the value by that alone.", "The cut isn't flat, but goes round some atoms.", "The cut breaks 16.3 Ca–O (2.50 to 2.95 Å), 12.2 Mn–O (1.87 to 1.91 Å) and 12.2 Sr–O (2.47 to 3.02 Å) bonds per nm², besides 4.1 Ca–O (2.98 Å) contacts, for the two new faces together.", "With a U, the d or f electrons at a face may have several states, and no other was sought.", "The slab is bare and stoichiometric. A learned potential (PET-OMat) chose its cut and starting positions, from which r²SCAN+U relaxed it, with its middle held. A reconstruction may have been missed.", "The remaining notes are on the crystal's structure and ground state.", "In our tests on oxides, the gap in r²SCAN with a U missed measured ones by 0.5 eV on average, and was about as often too wide as too narrow.", "r²SCAN+U can choose the wrong magnetic order, or give one to a crystal that really has none."], "caution": "Some of these results are doubtful; see the notes after them.", "structure": {"cell": {"a": 7.527, "b": 5.333, "c": 5.313}, "sites": [["Sr", "2a", 0, 0.2468, 0], ["Ca", "2b", 0.5, 0.2517, 0.0373], ["Mn", "4c", 0.2546, 0.2489, 0.5149], ["O", "2a", 0, 0.2899, 0.5135], ["O", "2b", 0.5, 0.1909, 0.5048], ["O", "4c", 0.2327, 0.0239, 0.2395], ["O", "4c", 0.2841, 0.4753, 0.7881]], "relaxed_in": "r²SCAN+U (U = 1.7 eV on Mn)", "starting_structure": "a calculated one from the Materials Project", "slab": {"atoms": 100, "thickness_A": 21.8, "surface_cell": {"a": 5.31, "b": 9.22, "gamma": 90.0}}}, "values": {"surface_energy_J_per_m2": 1.33, "ionisation_energy_eV": 6.08, "electron_affinity_eV": 4.83, "ionisation_energy_hse06_eV": 6.81, "electron_affinity_hse06_eV": 4.5, "gap_at_face_eV": 1.09, "filled_surface_states_above_valence_top_eV": 0.16, "tensile_surface_stress_averaged_over_directions_N_per_m": -0.8, "outer_atoms_move_out_from_slab_middle_A": {"O": 0.56}, "moment_within_spheres_of_topmost_atoms_μB": {"Mn": 1.47}, "their_moment_within_spheres_in_the_crystal_μB": {"Mn": 2.51}}, "ground_state": {"method": "r²SCAN+U", "program": "dft", "energy_above_hull_meV_per_atom": 40, "magnetic_order": "antiferromagnetic"}, "notes_on_the_results": {"notes": ["Relaxing moves O atoms by up to 1.6 Å, so the values are of a face that has rearranged, and may no longer end as it was cut."]}, "run_times": {"this_property": ["The learned potential PET-OMat, first guess at the structure, which DFT may not use (20 atoms): 9 s on 4 vCPUs (Intel Xeon).", "The learned potential PET-OMat, screening and relaxations of candidate slabs, 4 runs: from 81 s (at most 96 atoms, 1 face) to 5.8 min (at most 96 atoms, 10 faces) on 16 vCPUs, summing to 13 min.", "r²SCAN+U relaxation in a fixed cell, 11 runs (spin-polarised, cell with vacuum): from 98 s (40 atoms, 12 k-points, 8 steps) to 7.0 min (60 atoms, 49 k-points, 6 steps) on 16 vCPUs (Intel Xeon), summing to 38 min.", "r²SCAN+U single point, 23 runs (spin-polarised): from 24 s (20 atoms, 4×4×4 k-mesh) to 21 min (60 atoms, 121 k-points, cell with vacuum) on 16 vCPUs (Intel Xeon), summing to 83 min.", "r²SCAN+U single point (20 atoms, 60 k-points, spin-polarised): 74 s on 4 vCPUs (Intel Xeon).", "r²SCAN+U single point with band energies, 5 runs (spin-polarised, cell with vacuum): from 3.0 min (60 atoms, 12 k-points, bands at 22 k-points) to 24 min (60 atoms, 121 k-points, bands at 38 k-points) on 16 vCPUs (Intel Xeon), summing to 49 min.", "r²SCAN+U single point with band energies (20 atoms, 32 k-points, bands at 1 k-point, spin-polarised): 41 s on 4 vCPUs (Intel Xeon).", "HSE06 single point with band energies (20 atoms, 32 k-points, bands at 2 k-points, spin-polarised): 68 s on 16 vCPUs (AMD EPYC).", "HSE06 single point, 5 runs (spin-polarised, cell with vacuum): from 3.4 min (40 atoms, 6 k-points) to 11 min (40 atoms, 16 k-points) on 16 vCPUs (Intel Xeon), summing to 34 min.", "Together these used 59 vCPU-hours.", "These runs were for 5 cuts of its faces together."]}}